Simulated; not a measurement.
{"material": "amorphous Al₇₅Te₂₅ oxide", "nominal_atomic_percent": {"Al": 28.57, "O": 61.9, "Te": 9.52}, "how_its_cells_were_made": "The learned potential PET-MAD-S 1.6 cooled 6 melts of about 98 atoms (starting temperature 3100 to 3800 K) at 69 to 83 K/ps, with its pressure corrected to DFT's, to 45% of their starting temperature, and then to 300 K in a few ps. VASP, in r²SCAN+rVV10 without spin, then relaxed each glass's atoms and volume at 0 K. Springs kept the hot anions from pairing. So fast a quench leaves more disorder than a real glass has, and the composition may really crystallise or unmix.", "cell": "Number 4 of 6. One cell's values scatter about the glass's.", "atoms_in_the_cell": {"Al": 28, "O": 60, "Te": 9}, "structure": {"method": "A learned potential's quench, last relaxed in r²SCAN+rVV10 by our DFT code.", "cubic_cell_side_angstrom": 10.585, "positions_angstrom": {"Al": [[5.13, 7.74, 8.32], [3.35, 6.38, 6.66], [4.88, 4.21, 1.56], [9.28, 4.25, 6.55], [10.5, 8.35, 3.32], [7.68, 8.64, 8.85], [7.37, 5.24, 4.54], [2.3, 7.55, 4.45], [5.39, 10.51, 8.26], [6.69, 5.82, 10.28], [5.15, 6.89, 3.33], [9.78, 10.34, 9.61], [8.16, 0.96, 7.62], [8.69, 4.6, 1.84], [6.15, 5.03, 7.22], [6.09, 2.91, 8.84], [0.21, 5.13, 3.64], [2.06, 5.98, 9.29], [1.87, 9.58, 0.58], [1.61, 4.44, 1.25], [3.35, 4.24, 3.95], [1.77, 4.21, 6.25], [3.4, 2.16, 0.11], [4.45, 10.07, 0.73], [10.32, 1.65, 1.6], [10.49, 1.67, 6.65], [3.81, 6.9, 0.38], [4.32, 2.25, 6.43]], "O": [[10.47, 5.03, 1.8], [7.7, 5.09, 6.29], [8.82, 7.93, 7.61], [9.78, 5.29, 7.89], [6.53, 6.7, 4.33], [0.9, 10.07, 9.86], [2.26, 6.12, 0.59], [5.33, 1.39, 5.26], [0.92, 2.99, 7.29], [9.32, 0.78, 0.45], [6.52, 7.38, 9.46], [2.49, 7.9, 6.27], [3.78, 7.82, 3.67], [10.04, 0.72, 8.03], [0.67, 8.62, 1.55], [8.23, 0.08, 6.05], [3.99, 9.13, 8.04], [8.2, 5.79, 0.61], [2.27, 5.33, 7.58], [6.34, 3.81, 4.56], [0.24, 0.6, 2.86], [3.07, 3.15, 5.49], [5.18, 3.53, 7.3], [0.13, 4.53, 5.41], [6.57, 4.72, 8.9], [0.96, 2.64, 0.87], [2.43, 2.22, 9.24], [3.71, 6.84, 9.17], [6.71, 3.74, 1.51], [1.4, 9.18, 4.01], [4.5, 5.26, 2.99], [1.77, 4.25, 3.13], [9.04, 8.58, 10.21], [3.28, 3.7, 0.94], [5.09, 6.44, 7.01], [0.81, 0.93, 5.42], [2.83, 5.6, 5.15], [4.46, 2.79, 2.98], [0.81, 7.26, 8.89], [6.32, 9.03, 7.67], [5.12, 2.42, 10.25], [8.91, 2.54, 6.68], [8.1, 10.33, 8.95], [7.41, 9.8, 3.69], [9.56, 8.58, 4.85], [5.48, 10.38, 2.11], [6.43, 1.38, 7.9], [5.14, 5.71, 0.55], [3.02, 0.52, 0.82], [0.76, 6.83, 3.82], [3.22, 10.33, 5.35], [7.81, 2.67, 9.65], [3.41, 8.62, 0.67], [9.09, 7.76, 2.3], [5.97, 7.73, 1.93], [8.81, 4.96, 3.6], [8.93, 2.79, 1.78], [1.11, 4.56, 9.87], [5.47, 10.17, 9.97], [3.92, 0.88, 7.53]], "Te": [[0.67, 2.79, 9.38], [10.41, 6.97, 7.31], [7.83, 8.97, 5.42], [6.07, 2.15, 3.76], [9.97, 7.26, 0.67], [7.46, 1.94, 0.71], [7.02, 9.26, 1.92], [1.86, 0.44, 3.95], [2.6, 9.93, 7.07]]}}, "density": {"method": "The volume that VASP's r²SCAN+rVV10 gave after the learned potential's quench.", "known_error": "It was 4% from the measured density (root mean square) in 45 oxide glasses and dense films.", "g_per_cm3": 4.01}, "thermal_conductivity": {"method": "Calculated by the harmonic theory of Allen and Feldman, in r²SCAN+rVV10 without spin, by our plane-wave PAW DFT code. That relaxed the cell's atoms again at its volume, to 0.003 eV/Å, and found its force constants by perturbation theory, at 500 eV and Γ. They were interpolated to 4×4×4 wavevectors, with the long-ranged forces of the Born charges. A mode's diffusivity sums its couplings to the others by the heat flux, and we gave that sum's delta function a Gaussian's standard deviation of 1.4 meV, which is four spacings of the lower half of the modes. The modes have Bose–Einstein statistics, and the structure is frozen at every temperature. Anharmonicity, the long free paths of sound waves, any electrons' heat and a film's interfaces are left out.", "known_error": "It usually reads low, and it failed its check on films. For about 55 bulk oxide glasses at room temperature, it gave a median 0.8 of the measured value, and 0.65 to 1.1 for eight in ten. About a quarter of those were measured as diffusivities, which we multiplied by our own heat capacities. For 19 oxide and nitride films the median was 0.8 too, but that range was 0.5 to 1.6, and it predicted the changes between one laboratory's films no better than assuming none. In–Zn and In–Ga–Zn oxides read 0.45 to 0.75, and no oxide of Hf or Zr could be checked. Other temperatures are nearly unchecked, and the cold values can be much lower still, as Si₃N₄'s was at 100 K.", "at_300_k_w_per_m_k": 0.997, "along_x_y_and_z_at_300_k_w_per_m_k": [1.03, 0.973, 0.985], "by_temperature_w_per_m_k": {"100 K": 0.414, "150 K": 0.627, "200 K": 0.79, "250 K": 0.909, "300 K": 0.997, "400 K": 1.11, "500 K": 1.17, "600 K": 1.21}}, "dielectric_response": {"method": "Perturbation theory in r²SCAN+rVV10 by our DFT code, on a shifted 2×2×2 mesh, with the ions' part from the harmonic modes at Γ. One soft mode can dominate that part in a cell.", "known_error": "These weren't themselves checked against measurements. In 356 oxide cells both constants were a median 2% above those of a method in VASP, whose static constant erred by about 25% against measured oxides. That one was 1.6 to 1.8 times too high for five of nine films with much La or Zr, and only 0.4 to 0.6 of the four highest measured constants, those of Nb₂O₅, SrTa₂O₆, LaLuO₃ and a bismuth borate.", "electronic_dielectric_constant": 3.3, "static_dielectric_constant": 11.6, "mean_born_charges_e": {"Al": 2.89, "O": -1.91, "Te": 3.78}}, "run_times": ["r²SCAN+rVV10 relaxation, perturbation theory with a field and Allen–Feldman sums in our DFT code (97 atoms): 453 s on 16 vCPUs (AMD EPYC)."]}